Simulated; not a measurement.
{"formula": "Ta2O3(TeO3)2", "space_group": "P2_1/c", "property": "point defect", "of": {"defect": "W on Ta's site", "site": ["Ta", "4e", 0.3671, 0.0042, 0.5986]}, "method": {"name": "DD-RSH-CAM supercell at one k-point, with the atoms held where r²SCAN left them after a search in PBEsol, and corrected for its size", "program": "VASP 6.6.1, with our DFT code for the band gap and the permittivities, and pydefect 0.10.1 for the correction", "known_error": "Seventeen donors' levels were 0.19 eV from measured ones on average, but the six deeper than 0.1 eV were 0.4 off and the worst 1.7."}, "notes": ["VASP then ran DD-RSH-CAM on five of the defect's structures and on the perfect cell, with the atoms held. Those are the states that were stable in r²SCAN or might become so, with any other spin that lay lowest in PBEsol but that neither of the two could hold, and the hybrid hasn't tested any other charge. The valence-band top is the perfect cell's highest level, moved by r²SCAN's step from its k-point to the true top, and the gap of 5.9 eV is DD-RSH-CAM's by our DFT code. These values leave out spin–orbit coupling, which narrows the ground state's gap by 0.10 eV. DD-RSH-CAM's share of exact exchange falls from 100% at short range to 23% at long range, which is the inverse of the crystal's electronic permittivity, and is half way between at 0.4 Å. Where a band edge is made of d levels whose shell isn't full, DD-RSH-CAM's gap can be far too wide: by 1 to 3 eV in the monoxides from MnO to NiO (Liu et al., 2020, J. Phys.: Condens. Matter 32, 015502). In our tests it is 0.7 eV too wide in TiO₂, whose shell is empty, and in LiCoO₂, whose cobalt has no moment, it is 6.5 eV where HSE06 gives 4.2.", "Where W has a partly filled d or f shell, its levels are less sure, since its structures and spins come from semilocal functionals, and a hybrid too can misplace such a shell.", "Each charge's spin was chosen at a k-point that splits degenerate levels, and in PBEsol unless another came close there, so a higher one may be the true one. Only the nearest neighbours are listed, so longer bonds may be left out.", "Spin–orbit coupling is left out, though it is strong in the 5d shell of W, so any level or spin that involves that shell is less sure.", "The remaining notes are on the crystal's structure and ground state.", "In a wide-gap oxide of Ti, V, Nb, Ta, Mo or W, the gap in r²SCAN is typically 0 to 15% below the measured edge of absorption, by our tests."], "caution": "Some of these results are doubtful; see the notes after them.", "values": {"host_band_gap_eV": 5.86, "stable_charges": null, "transition_levels": [{"charges": "+1/0", "above_valence_band_eV": 3.93, "below_conduction_band_eV": 1.92}, {"charges": "0/-2", "above_valence_band_eV": null, "below_conduction_band_eV": null}]}, "structure": {"cell": {"a": 7.155, "b": 7.557, "c": 14.731, "beta": 102.78}, "sites": [["Ta", "4e", 0.0538, 0.2011, 0.9329], ["Ta", "4e", 0.3671, 0.0042, 0.5986], ["Te", "4e", 0.1292, 0.6367, 0.8162], ["Te", "4e", 0.461, 0.064, 0.8338], ["O", "2a", 0, 0, 0], ["O", "2d", 0.5, 0, 0.5], ["O", "4e", 0.0946, 0.5923, 0.6886], ["O", "4e", 0.1142, 0.0977, 0.3531], ["O", "4e", 0.1751, 0.6705, 0.0526], ["O", "4e", 0.2076, 0.196, 0.5439], ["O", "4e", 0.2771, 0.0487, 0.7202], ["O", "4e", 0.2845, 0.065, 0.9104], ["O", "4e", 0.3986, 0.657, 0.8327], ["O", "4e", 0.4803, 0.1914, 0.3284]], "relaxed_in": "r²SCAN", "starting_structure": "a measured one from the Crystallography Open Database"}, "ground_state": {"method": "r²SCAN", "program": "our DFT code", "energy_above_hull_meV_per_atom": 0, "magnetic_order": "none"}, "notes_on_the_results": {"notes": ["Charges from +1 to −3 were calculated, in a supercell of 104 atoms whose images lie 10.4 Å apart. There, at one mean-value k-point, away from Γ, VASP relaxed 24 defect structures with PBEsol, and then, with r²SCAN, the best at each charge that the defect held. A relaxation stops, often at its first step in the second functional, once it is predicted to gain under 4 meV more in the first or 8 meV in the second, and that gain is counted. One that runs out of steps may have up to 50 meV left. The size correction (after Kumagai and Oba) uses a static permittivity of 20 to 27 by axis. Of two sites it is on the one that is lowest at a charge of +1, by 0.12 eV in PBEsol. Its other charges were started only there, and on another site its levels may differ.", "At a charge of −1 it was run only without spin, between two states that have spin. So a lower state there may have been missed, and the level that skips it isn't settled.", "As the Fermi level rises through the gap, the defect's charge seems to go from +1 to 0, then −2. (+1/0) lies 3.93 eV above the valence-band top and 1.92 eV below the conduction-band bottom. (0/−2) isn't settled, and came out 4.67 eV above the valence-band top and 1.18 eV below the conduction-band bottom. It takes more than one electron at once (negative U), and there the charge −1 lies 0.43 eV higher.", "Counting from the valence-band top, the study from r²SCAN's energies, in HSE06's gap of 4.7 eV, has (+1/0) at 3.65 eV; (0/−1) at 3.75 eV; (−1/−2) at 3.82 eV; (−2/−3) at 4.30 eV. That puts (+1/0) 1.02 eV, (0/−1) 0.92 eV, (−1/−2) 0.85 eV and (−2/−3) 0.37 eV below HSE06's conduction-band bottom.", "At a charge of +1, it has 6 O at 1.82 to 2.08 Å, where Ta had 6 O at 1.90 to 2.10 Å. At a charge of 0, with one unpaired electron and 81% of the atoms' spin on one W, it has 6 O at 1.82 to 2.10 Å, where Ta had 6 O at 1.90 to 2.10 Å. At a charge of −2, with one unpaired electron and 79% of the atoms' spin on one W, it has 6 O at 1.76 to 2.10 Å, where Ta had 6 O at 1.90 to 2.10 Å, and one Te atom has moved 0.7 Å away from the defect's site.", "At a charge of −1, DD-RSH-CAM leaves a force of 1.5 eV/Å, net of any in the perfect cell, on an atom of a localised state that misses being stable by 0.43 eV, so that state might gain up to some tenths of an eV by relaxing.", "In r²SCAN another spin lay about as low at a charge of −1. The hybrid may not have been run with that spin, so such a charge may be more stable than it seems here."]}, "run_times": {"this_property": ["Our DFT code, r²SCAN DFPT permittivity and Born charges with their ground state (52 atoms, 18 k-points, further k-points of its own for the field's response): 6 s on one H100 GPU.", "Our DFT code, RPA@r²SCAN dielectric matrix at one q-point with its ground state (52 atoms, 2 k-points, 3,240 empty bands, 100 eV screening cutoff): 9.8 min on 16 vCPUs (Intel Xeon).", "Our DFT code, DD-RSH-CAM single point (52 atoms, 8 k-points): 5.1 min on 32 vCPUs (Intel Xeon).", "Our DFT code, DD-RSH-CAM's screened stand-in single point with band energies (52 atoms, 8 k-points, bands at 2 k-points): 5.0 min on 32 vCPUs (Intel Xeon).", "Our DFT code, r²SCAN single point (52 atoms, 18 k-points): 15 s on 16 vCPUs (Intel Xeon).", "Our DFT code, HSE06 single point with band energies (52 atoms, 8 k-points, bands at 2 k-points): 2.1 min on 32 vCPUs (AMD EPYC).", "Our DFT code, r²SCAN single point with band energies (52 atoms, 24 k-points, bands at 4 k-points): 11 s on 16 vCPUs (AMD EPYC).", "Our DFT code, r²SCAN DFPT Γ-point phonons, permittivity and Born charges with their ground state (52 atoms, 18 k-points, further k-points of its own for the field's response): 2.8 min on 16 vCPUs (AMD EPYC).", "pydefect, finite-size charge corrections, 30 runs: 1 to 3 s each on 4 vCPUs (AMD EPYC), summing to 62 s.", "Its runs, timed or not, include those on the perfect crystal, and the semilocal search for the defect's structures."]}}